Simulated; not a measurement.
{"formula": "Ni7Sn2SiP2", "space_group": "I4/mmm", "property": "band gap", "method": {"name": "HSE06, without phonons or spin–orbit coupling, but for the values that name the coupling", "program": "dft", "known_error": "In our tests HSE06 closed several narrow gaps, of up to 0.3 eV, and an optical one of 0.75 eV. A zero can also be false where the real crystal has a lower symmetry."}, "structure": {"cell": {"a": 3.511, "c": 27.652}, "sites": [["Ni", "2a", 0, 0, 0], ["Ni", "4e", 0, 0, 0.1883], ["Ni", "8g", 0, 0.5, 0.0625], ["Sn", "4e", 0, 0, 0.2891], ["Si", "2b", 0, 0, 0.5], ["P", "4e", 0, 0, 0.1102]], "relaxed_in": "r²SCAN", "starting_structure": "a calculated one from the Alexandria database"}, "values": {"band_gap_eV": 0.0, "band_gap_with_spin_orbit_eV": 0.0}, "ground_state": {"method": "r²SCAN", "program": "dft", "energy_above_hull_meV_per_atom": 93, "band_gap_eV": 0.0, "band_gap_with_spin_orbit_eV": 0.0, "magnetic_order": "none"}, "notes_on_the_results": {"notes": ["When HSE06 is made self-consistent with spin–orbit coupling, there is still no gap."]}, "run_times": {"this_property": ["HSE06 single point with band energies (12 atoms, 81 k-points, bands at 5 k-points): 16 s on 16 vCPUs (Intel Xeon).", "r²SCAN+SOC single point with band energies (12 atoms, 200 k-points, with a search for the band edges over many further k-points): 18 s on 16 vCPUs (Intel Xeon).", "HSE06+SOC single point with band energies (12 atoms, 81 k-points, bands at 3 k-points): 1.7 min on 32 vCPUs (Intel Xeon).", "Together these used 64 vCPU-minutes."]}}